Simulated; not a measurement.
{"formula": "Ga7AlO12", "space_group": "P-1", "property": "point defect", "of": {"defect": "interstitial H"}, "method": {"name": "DD-RSH-CAM supercell at one k-point, with the atoms held where r²SCAN left them after a search in PBEsol, and corrected for its size", "program": "VASP 6.6.1, with our DFT code for the band gap and the permittivities, and pydefect 0.10.1 for the correction", "known_error": "Hydrogen's levels were 0.13 eV from measured ones on average in eight semiconductors, though in wide gaps it came out deep where a shallow state is also seen."}, "notes": ["Charges from +1 to −1 were calculated, in a supercell of 120 atoms whose images lie 9.7 Å apart. There, at one mean-value k-point, away from Γ, VASP relaxed eleven defect structures with PBEsol, and then, with r²SCAN, the best at each charge that the defect held. A relaxation stops, often at its first step in the second functional, once it is predicted to gain under 4 meV more in the first or 8 meV in the second, and that gain is counted. One that runs out of steps may have up to 50 meV left. The size correction (after Kumagai and Oba) uses a static permittivity of 9.6 to 12.1 by axis.", "Only its likeliest places were calculated, so a lower one may have been missed. Only the nearest neighbours are listed, so longer bonds may be left out.", "In our tests on nine oxides of Zn, Cd or main-group metals, DD-RSH-CAM's gap was always wider than the measured one, by 0.7 eV on average. So this gap may be too wide, and levels may lie nearer one edge or both than is given.", "The remaining notes are on the crystal's structure and ground state.", "The gap in r²SCAN is typically 20 to 30% too narrow, by our tests."], "structure": {"cell": {"a": 7.48, "b": 7.593, "c": 8.363, "alpha": 72.73, "beta": 75.3, "gamma": 67.4}, "sites": [["Ga", "2i", 0.0273, 0.291, 0.2881], ["Ga", "2i", 0.0935, 0.0899, 0.7048], ["Ga", "2i", 0.1635, 0.6586, 0.0444], ["Ga", "2i", 0.2259, 0.4576, 0.4614], ["Ga", "2i", 0.2768, 0.0415, 0.0368], ["Ga", "2i", 0.3427, 0.8434, 0.4545], ["Ga", "2i", 0.4102, 0.4113, 0.7969], ["Al", "2i", 0.4709, 0.21, 0.2102], ["O", "2i", 0.0376, 0.3103, 0.5267], ["O", "2i", 0.0516, 0.276, 0.0557], ["O", "2i", 0.1235, 0.8831, 0.618], ["O", "2i", 0.1249, 0.8677, 0.1315], ["O", "2i", 0.197, 0.4721, 0.6954], ["O", "2i", 0.2207, 0.4358, 0.2195], ["O", "2i", 0.2924, 0.0622, 0.2753], ["O", "2i", 0.3099, 0.0189, 0.8047], ["O", "2i", 0.3752, 0.6338, 0.3697], ["O", "2i", 0.3802, 0.6229, 0.878], ["O", "2i", 0.4496, 0.2231, 0.4359], ["O", "2i", 0.4619, 0.1936, 0.9779]], "relaxed_in": "r²SCAN", "starting_structure": "an ordered model of a disordered alloy, made by putting other elements into a structure from the Materials Project or the Crystallography Open Database and relaxing it with the learned potential PET-OMat"}, "values": {"host_band_gap_eV": 5.95, "stable_charges": [1, -1], "transition_levels": [{"charges": "+1/-1", "above_valence_band_eV": 5.5, "below_conduction_band_eV": 0.45}]}, "ground_state": {"method": "r²SCAN", "program": "our DFT code", "energy_above_hull_meV_per_atom": 2, "magnetic_order": "none"}, "notes_on_the_results": {"notes": ["VASP then ran DD-RSH-CAM on two of the defect's structures and on the perfect cell, with the atoms held. Those are the states that were stable in r²SCAN or might become so, and the hybrid hasn't tested any other charge. The valence-band top is the perfect cell's highest level, moved by r²SCAN's step from its k-point to the true top, and the gap of 6.0 eV is DD-RSH-CAM's by our DFT code. DD-RSH-CAM's share of exact exchange falls from 100% at short range to 27% at long range, which is the inverse of the crystal's electronic permittivity, and is half way between at 0.3 Å.", "As the Fermi level rises through the gap, the defect's charge goes from +1 to −1. (+1/−1) lies 5.50 eV above the valence-band top and 0.45 eV below the conduction-band bottom. It takes more than one electron at once (negative U), and there the charge 0 lies 0.42 eV higher by a hydrogen-like estimate.", "Counting from the valence-band top, the study from r²SCAN's energies, in HSE06's gap of 4.4 eV, has (+1/−1) at 4.21 eV. That puts (+1/−1) 0.17 eV below HSE06's conduction-band bottom.", "At a charge of +1, it has 1 O at 0.97 Å. At a charge of −1, it has 2 Ga at 1.64 Å."]}, "run_times": {"this_property": ["Our DFT code, r²SCAN DFPT permittivity and Born charges with their ground state (40 atoms, 3×3×3 k-mesh, further k-points of its own for the field's response): 1.9 min on 16 vCPUs (AMD EPYC).", "Our DFT code, RPA@r²SCAN dielectric matrix at one q-point with its ground state (40 atoms, 2 k-points, 1,725 empty bands, 150 eV screening cutoff): 46 s on 16 vCPUs (AMD EPYC).", "Our DFT code, DD-RSH-CAM single point (40 atoms, 18 k-points): 4.1 min on 16 vCPUs (AMD EPYC).", "Our DFT code, DD-RSH-CAM's screened stand-in single point with band energies (40 atoms, 18 k-points, bands at 1 k-point): 4.5 min on 16 vCPUs (AMD EPYC).", "Our DFT code, r²SCAN single point (40 atoms, 3×3×3 k-mesh): 16 s on 4 vCPUs (AMD EPYC 9R45).", "Our DFT code, HSE06 single point with band energies (40 atoms, 18 k-points, bands at 1 k-point): 4.1 min on 16 vCPUs (AMD EPYC).", "Our DFT code, r²SCAN single point with band energies (40 atoms, 48 k-points, bands at 4 k-points): 19 s on 16 vCPUs (AMD EPYC).", "Our DFT code, r²SCAN DFPT Γ-point phonons, permittivity and Born charges with their ground state (40 atoms, 3×3×3 k-mesh, further k-points of its own for the field's response): 4.3 min on 16 vCPUs (AMD EPYC).", "pydefect, finite-size charge corrections, 13 runs: 2 to 3 s each on 4 vCPUs, summing to 30 s.", "Its runs, timed or not, include those on the perfect crystal, and the semilocal search for the defect's structures."]}}